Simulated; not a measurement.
{"formula": "BaInSn", "space_group": "P3m1", "property": "electric field gradients and quadrupole couplings", "method": {"name": "r²SCAN", "program": "dft", "known_error": "In our tests on 74 crystals, 83 quadrupole couplings of various elements lay typically 10% from the measured ones, and within 25% four times in five, though small ones can be far off."}, "notes": ["The gradients are for atoms at rest. Vzz is the tensor's principal value of largest size. A coupling is the size of eQVzz/h, for the isotope's tabulated quadrupole moment Q (Stone, IAEA, INDC(NDS)-0833, 2021).", "Spin–orbit coupling is left out, which can move the gradients at and beside In and Sn. In our tests it moved some heavy elements' by next to nothing, and Bi's in Bi₂Se₃ by over half."], "caution": "Some of these results are doubtful; see the notes after them.", "structure": {"cell": {"a": 4.837, "c": 5.271}, "sites": [["Ba", "1a", 0, 0, 0], ["In", "1b", "1/3", "2/3", 0.4297], ["Sn", "1c", "2/3", "1/3", 0.5637]], "relaxed_in": "r²SCAN", "starting_structure": "a calculated one from the Alexandria database"}, "values": {"sites": {"Ba": {"Vzz_1e21_V_per_m2": 3.02, "asymmetry": 0.0, "isotope": "137Ba", "quadrupole_coupling_size_MHz": 17.2, "highest_NQR_line_MHz": 8.62}, "In": {"Vzz_1e21_V_per_m2": 1.53, "asymmetry": 0.0, "Vzz_axis": "along c", "isotope": "115In", "quadrupole_coupling_size_MHz": 28.6, "highest_NQR_line_MHz": 4.77}, "Sn": {"Vzz_1e21_V_per_m2": -2.5, "asymmetry": 0.0}}}, "ground_state": {"method": "r²SCAN", "program": "dft", "energy_above_hull_meV_per_atom": 28, "magnetic_order": "none"}, "notes_on_the_results": {"notes": ["By Löwdin's projections, In's p orbital along the axis of Vzz holds 0.77 electrons, and the two across it 0.69 each on average. These counts move charge from anions to cations, so they compare only between sites with like neighbours, and to about 0.03 electron. In our tests an imbalance of under 0.2 electron followed the gradient poorly.", "At Ba and Sn, a coarser mesh of k-points may change the gradient by up to a quarter, or by 0.04 × 10²¹ V/m² where it is small.", "The remaining notes are on the crystal's structure and ground state.", "The crystal lies 28 meV per atom above another structure of this formula, one from OQMD in space group P6_3/mmc."]}, "run_times": {"this_property": ["r²SCAN single point with electric field gradients (3 atoms, 11,109 k-points): 31 s on 16 vCPUs (Intel Xeon).", "r²SCAN single point with electric field gradients (3 atoms, 3,888 k-points): 48 s on 4 vCPUs (Intel Xeon).", "r²SCAN single point (3 atoms, 2,250 k-points): 54 s on 4 vCPUs (Intel Xeon).", "Together these used 15 vCPU-minutes."]}}